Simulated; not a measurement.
{"formula": "KNaBe2F6", "space_group": "C2/c", "property": "effective masses", "method": {"name": "r²SCAN without spin–orbit coupling or phonons, as the bare bands' conductivity masses, averaged over each edge's carriers at 300 K", "program": "The DFT code and BoltzTraP2 26.3.1", "known_error": "We have no test on bands as narrow as its holes', whose masses depend strongly on the functional, and whose real carriers often hop as small polarons, while in our tests the electrons' masses of 12 semiconductors were 8% off HSE06's."}, "notes": ["A carrier's mass is the harmonic mean over directions.", "The distance to the next band is the least at one k-point, among the states within 0.1 eV of the edge.", "Coordinates of k are in the reciprocal axes of the conventional cell.", "The remaining notes are on the crystal's structure and ground state.", "The gap of a halide in r²SCAN is typically 25 to 35% too narrow, by our tests."], "values": {"electron_mass_mₑ": 0.61, "electron_masses_by_direction_mₑ": {"at 25° from c": 0.59, "across that direction": 0.61}, "electron_density_of_states_mass_mₑ": 0.6, "effective_density_of_conduction_states_at_300_K_per_cm3": 1.2e+19, "conduction_bottom_at": "Γ", "distance_to_the_next_conduction_band_eV": 2.67, "hole_mass_mₑ": 20, "hole_masses_by_direction_mₑ": {"at 12° from a": 12, "at 12° from the normal to the ab plane": 29, "along b": 35}, "hole_density_of_states_mass_mₑ": 26, "effective_density_of_valence_states_at_300_K_per_cm3": 3.3e+21, "valence_top_at": "zone-boundary point k = (0, 1, 0)", "distance_to_the_next_valence_band_eV": 0.0}, "structure": {"cell": {"a": 9.879, "b": 9.852, "c": 5.098, "beta": 99.9}, "sites": [["K", "4e", 0, 0.1894, 0.25], ["Na", "4e", 0, 0.6024, 0.25], ["Be", "8f", 0.2177, 0.0842, 0.786], ["F", "8f", 0.1271, 0.419, 0.1632], ["F", "8f", 0.1494, 0.2206, 0.734], ["F", "8f", 0.1622, 0.0107, 0.0288]], "relaxed_in": "r²SCAN", "starting_structure": "a calculated one from the Alexandria database"}, "ground_state": {"method": "r²SCAN", "program": "dft", "energy_above_hull_meV_per_atom": 0, "magnetic_order": "none"}, "notes_on_the_results": {"notes": ["The valence band comes within 0.02 eV of its top at Γ too."]}, "run_times": {"this_property": ["r²SCAN single point with band energies, 5 runs (20 atoms, 40 k-points): from 13 s to 33 s (both of those: bands at 320 k-points) on 16 vCPUs, summing to 98 s.", "BoltzTraP2, band interpolation and Boltzmann transport (20 atoms, 10 bands, 462 irreducible k-points): 8 s on 4 vCPUs (AMD EPYC).", "Together these used 27 vCPU-minutes."]}}